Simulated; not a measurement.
{"formula": "CaTiSiO5", "space_group": "C2/c", "property": "the elastic constants, and the bulk, shear and Young's moduli", "method": {"name": "small strains, starting from the crystal as relaxed in revTPSS", "program": "VASP 6.6.1", "run_in": "revTPSS", "as_run": ["VASP strained the relaxed crystal, in revTPSS."], "by_quantity": ["bulk modulus: revTPSS, Hill's mean"], "in_general": "The cell is strained slightly along each independent direction, its atoms are relaxed, and the elastic constants are read from the stresses, in the ground state's own method and magnetic order. The moduli are Hill's means for a dense polycrystal at 0 K. They say how a perfect crystal gives at first, and nothing of when it yields or breaks. Our DFT code, VASP or ABINIT gives the forces and stresses, and our own scripts fit the constants to them. Outside our DFT code they also relax the atoms, and they correct VASP's stress for its cutoff."}, "notes": ["VASP strained the relaxed crystal, in revTPSS."], "values": {"bulk_modulus_in_GPa": 126, "shear_modulus_in_GPa": 70, "Young's_modulus_in_GPa": 176}, "structure": {"cell": {"a": 6.595, "b": 8.726, "c": 7.066, "beta": 113.82}, "sites": [["Ca", "4e", 0, 0.3301, 0.25], ["Ti", "4a", 0, 0, 0], ["Si", "4e", 0, 0.6815, 0.25], ["O", "4e", 0, 0.0706, 0.25], ["O", "8f", 0.1026, 0.2122, 0.617], ["O", "8f", 0.1853, 0.4352, 0.9113]], "relaxed_in": "revTPSS", "starting_structure": "a calculated one from the Materials Project"}, "notes_on_the_results": {"notes": ["Elastic constants in GPa (atoms relaxed under strains of about 1%, x along a and y in the plane of a and b): C₁₁ = 196, C₁₂ = 74.6, C₁₃ = 58.9, C₂₂ = 308, C₂₃ = 84.8, C₃₃ = 236, C₄₄ = 49.8, C₅₅ = 99.1, C₆₆ = 65.6, C₁₅ = 45.6, C₂₅ = 7.8, C₃₅ = −16.7, C₄₆ = 24.8.", "A polycrystal, by Hill's mean: bulk modulus 126 GPa, shear modulus 69.6 GPa, Young's modulus 176 GPa, Poisson's ratio 0.27."]}, "run_times": {"this_calculation": ["The learned potential PET-OMat, finite-difference Hessian to precondition DFT's relaxation, 9 runs (16 atoms): 13 to 14 s each on 4 vCPUs (AMD EPYC), summing to 2.0 min.", "VASP, revTPSS relaxation in a fixed cell for the elastic constants, 9 runs (16 atoms, 96 k-points): from 2.2 min (2 steps) to 12 min (5 steps) on 16 vCPUs, summing to 56 min.", "Together these used 15 vCPU-hours."]}}